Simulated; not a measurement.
{"step": "CCHCHCHCO* → CCHCHCHC* + O*", "face": "Ni(111)", "about": "Part of a network of reactions for the thermal atomic layer deposition of Ni on itself. The slab was cut from the crystal at rev-vdW-DF2's lattice (a = 3.497 Å), and is 6.1 Å thick, with its lowest 50% of atoms held. It's a magnet in rev-vdW-DF2, with up to 0.7 μB on an atom, and the learned potentials that proposed its structures take no spin. In rev-vdW-DF2's tests of this slab with Cl, CO and an adatom, a finer k-mesh than the energies' moved an energy of adsorption by up to 0.01 eV (0.8%), a wider cell (where the site was the same) by 0.007 eV (0.4%), and more held layers by 0.01 eV (0.6%), where the percentages are of those energies' mean size. r²SCAN+rVV10 makes the clean slab a stronger magnet than rev-vdW-DF2 does (0.81 μB an atom against 0.65), and can stand apart on it: counted from CH₄ and H₂, it puts a C atom 0.48 eV higher, against at most 0.13 on the pure metals without spin.", "method": "Plane-wave PAW DFT in our DFT code. rev-vdW-DF2 made the structures and vibrations, from starts that learned potentials proposed, and r²SCAN+rVV10, optB88-vdW and RPBE are single points on those structures. optB88-vdW is close kin to rev-vdW-DF2, so their agreement shows little, and RPBE has no dispersion, so it binds large fragments too weakly. A star marks what is adsorbed. Each fragment is alone in its cell on a clean face, where a film that grows is crowded and rough. Energies are electronic, with no zero-point energy unless they say so. The slab is Ni64, with its lowest 32 atoms held, in a cell of 0.85 nm² by 22.5 Å, with a dipole correction. Its k-mesh is 2×2 shifted for structures and 3×3 shifted for energies, which are extrapolated from a Gaussian smearing of 0.2 eV. Each energy had a search for lower electronic states. rev-vdW-DF2's also tested for a magnet, and the other methods have spin only where it found one. Wavenumbers are with the slab held still, so by the reduced mass the stretch of a bond to one of its atoms is too low, by up to about half where that atom is much the lighter. Reactants and products are each at their lowest found, and apart, from runs that aren't among those timed here. Atoms count as bonded within 1.22 times the sum of their covalent radii plus 0.1 Å, and hollows of different stacking aren't told apart.", "search": "The learned potential PET-MAD began 18 scans and 40 guesses with the bonds half made, and refined the lowest, which it also tried at 24 other places. Another learned potential climbed from 32 copies of the lowest tops. DFT tried 4 of the lowest paths, and a lower one may exist. Moves between sites and conformers are taken to be faster than the step. One calculator jumped between all these structures, which is the likely cause of any warning on its trajectory's energy.", "known_errors": ["Against 15 barriers of small molecules on Ru, Rh, Ir and NiAl, derived from measurements (three are those of functionals that match molecular beams, one of them RPBE), the mean absolute error was 0.41 eV (46% of the mean size) in rev-vdW-DF2, 0.50 (55%) in r²SCAN+rVV10, 0.35 (39%) in optB88-vdW and 0.16 (18%) in RPBE. On average rev-vdW-DF2 put the 7 from the gas 0.56 eV (77%) too low, the 5 splittings on the surface 0.29 eV (31%) too low and the 3 recombinations 0.28 eV (22%) too high. In rev-vdW-DF2, 29 differences between them of over 0.2 eV (0.87 on average) were 58% off, and 86% had the right sign. So rev-vdW-DF2 missed our pass mark (0.2 eV and 25%, with differences under 50% off and 85% right in sign). RPBE met it. Trends between faces are barely tested. No measured case had a halogen, a precursor or a large ligand, or was on Mo or a silicide.", "A random 162 steps were searched again on PET-MAD alone, about three times as hard and from another seed. In rev-vdW-DF2 its top was over 0.1 eV lower (about 14% of a typical barrier) in 24, and that much higher in 11. Only 10 of the lower ones were converged saddles that lead to the products, and those were at most 0.5 eV lower.", "As a test of the program alone, VASP made r²SCAN+rVV10 single points on the same structures for 1099 steps of smaller fragments without spin. Its barriers differed from our DFT code's by a mean 0.004 eV (0.6% of their mean size), and by at most 0.03."], "outcome": "The top is a saddle that was converged on DFT's forces, with a negative curvature along its mode. DFT relaxations from its two sides gave the structures before and after it. Those could stop at 0.05 eV/Å, so either may be a shelf and no true minimum.", "top_above_the_reactants_eV": {"rev-vdW-DF2": 0.85, "r²SCAN+rVV10": 0.8, "optB88-vdW": 0.76, "RPBE": 0.69, "range": "0.16 eV, 21% of their mean size (0.09 eV without RPBE)"}, "reaction_energy_eV": {"rev-vdW-DF2": -0.65, "r²SCAN+rVV10": -0.62, "optB88-vdW": -0.76, "RPBE": -0.84, "range": "0.22 eV, 31% of their mean size (0.14 eV without RPBE)", "signs": "agree"}, "rates": {"about": "By transition-state theory, at kT/h over the highest in free energy of the top and the two sides, with no tunnelling, diffusion or count of equivalent paths. Where two fragments meet, a constant is per site, and is to be multiplied by both coverages. The adsorbate's atoms vibrate harmonically on a rigid slab, with imaginary modes and those under 50 cm⁻¹ raised to that, which understates the entropy of what is loosely bound.", "°C": [200, 300, 400], "forward": {"rev-vdW-DF2_zero_point_change_to_the_top_eV": -0.04, "rev-vdW-DF2_prefactor_over_the_top_at_300_°C_per_s": "1.6e+13", "log10_rate_constant_per_s": {"rev-vdW-DF2": [4.5, 6.0, 7.2], "r²SCAN+rVV10": [5.1, 6.5, 7.6], "optB88-vdW": [5.5, 6.9, 7.9], "RPBE": [6.2, 7.5, 8.4], "range": [1.7, 1.5, 1.2], "range_without_RPBE": [1.0, 0.9, 0.7]}}, "backward": {"rev-vdW-DF2_zero_point_change_to_the_top_eV": -0.04, "rev-vdW-DF2_prefactor_over_the_top_at_300_°C_per_s": "1.8e+13", "log10_rate_constant_per_s": {"rev-vdW-DF2": [-2.3, 0.4, 2.4], "r²SCAN+rVV10": [-1.5, 1.1, 3.0], "optB88-vdW": [-2.5, 0.3, 2.3], "RPBE": [-2.7, 0.1, 2.1], "range": [1.2, 1.0, 0.9], "range_without_RPBE": [1.0, 0.8, 0.7]}}}, "in_rev-vdW-DF2": {"apart": {"CCHCHCHCO*": "C to 3 Ni (×2); C to 1 Ni (×2); C to 2 Ni; O to 1 Ni", "CCHCHCHC*": "C to 3 Ni (×2)", "O*": "O to 3 Ni"}, "along_the_path": {"before": {"eV_against_the_top_on_the_structures_mesh": -0.53, "parting_C8–O9_Å": 1.34, "bonded": "C to 3 Ni; C to 1 Ni; O to 2 Ni"}, "top": {"eV_against_the_top_on_the_structures_mesh": 0.0, "parting_C8–O9_Å": 1.83, "bonded": "C to 3 Ni (×2); O to 3 Ni"}, "after": {"eV_against_the_top_on_the_structures_mesh": -0.17, "parting_C8–O9_Å": 2.26, "bonded": "C to 3 Ni (×2); O to 3 Ni"}}, "at_the_top": {"bonds_to_the_slab_Å": {"C1–Ni(s)": [1.86, 1.86, 1.88], "C8–Ni(s)": [1.84, 2.01, 2.02], "O9–Ni(s)": [1.84, 1.95, 1.95]}, "own_bonds_Å": {"C1–C2": 1.39, "C2–H3": 1.09, "C2–C4": 1.4, "C4–H5": 1.09, "C4–C6": 1.4, "C6–H7": 1.09, "C6–C8": 1.4}, "bader_charge_e": -1.32, "bader_charges_e": {"C1": -0.43, "C2": -0.01, "H3": 0.06, "C4": 0.01, "H5": 0.04, "C6": 0.02, "H7": 0.07, "C8": -0.25, "O9": -0.82}, "work_function_eV": {"clean": 5.33, "with_it": 4.66}, "d_band_centre_of_the_bonded_atoms_when_clean_eV": -1.46, "moment_of_the_cell_μB": {"clean": 41.45, "with_it": 39.52}, "largest_move_of_a_slab_atom_Å": 0.18, "wavenumbers_cm-1": "252i 80 157 193 248 290 317 374 408 412 511 533 570 684 800 803 927 1018 1145 1165 1212 1321 1447 1466 3049 3070 3086", "structure_Å": "C1 0.00 0.00 1.26; C2 -0.03 0.01 2.65; H3 0.79 -0.46 3.20; C4 -1.07 0.61 3.37; H5 -1.02 0.58 4.46; C6 -2.18 1.24 2.80; H7 -2.94 1.68 3.45; C8 -2.35 1.35 1.42; O9 -3.92 2.27 1.30; Ni(s) -0.03 -1.43 0.06; Ni(s) -1.26 0.73 0.07; Ni(s) 1.22 0.74 0.06; Ni(s) -3.77 0.68 0.17; Ni(s) -2.48 2.93 0.17; Ni(s) -5.07 2.93 0.03"}}, "run_times": ["a search for a fragment's poses with the learned potential PET-MAD (73 atoms): 900 s on 16 vCPUs (Intel Xeon).", "a search for a step's saddles with the learned potential PET-MAD (73 atoms): 557 s on 16 vCPUs (Intel Xeon).", "rev-vdW-DF2 search for a saddle and its ends in our DFT code, with the learned potential PET-MAD choosing the steps, 2 runs (73 atoms): 891 to 1,181 s each on 16 vCPUs (AMD EPYC, Intel Xeon).", "rev-vdW-DF2 relaxation of a slab in our DFT code (64 atoms): 78 s on 16 vCPUs (AMD EPYC).", "rev-vdW-DF2 single point on a slab in our DFT code, with a search for lower electronic states, 3 runs (64 to 73 atoms): 145 to 203 s each on 16 vCPUs (AMD EPYC, Intel Xeon).", "r²SCAN+rVV10 single point on a slab in our DFT code, with a search for lower electronic states, 2 runs (64 to 73 atoms): 527 to 550 s each on 16 vCPUs (AMD EPYC, Intel Xeon).", "optB88-vdW single point on a slab in our DFT code, with a search for lower electronic states, 2 runs (64 to 73 atoms): 158 to 193 s each on 16 vCPUs (AMD EPYC).", "RPBE single point on a slab in our DFT code, with a search for lower electronic states, 2 runs (64 to 73 atoms): 266 to 316 s each on 16 vCPUs (Intel Xeon).", "searches for saddles and their ends with a learned potential, and not DFT (73 atoms): 11 s on one shared H100.", "rev-vdW-DF2 force constants of an adsorbate by finite differences in our DFT code, 2 runs (73 atoms): 444 to 1,166 s each on 16 vCPUs (AMD EPYC, Intel Xeon)."]}